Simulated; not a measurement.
{"formula": "Cs2Au2ThSe4", "space_group": "C2/m", "property": "Bader charges", "method": {"name": "r²SCAN+rVV10, with Bader's analysis of the density", "program": "our DFT code", "known_error": "In our tests on over 100 crystals, our DFT code's and VASP's mean charges of an element differed by 0.01 e in the median, and by about 0.3 e at most, in perchlorates, where our DFT code's match a calculation with all the electrons."}, "notes": ["Sites are numbered by element in the order of the structure's list, and are given only where an element's atoms differ by 0.05 e or more.", "A Bader charge is not an oxidation state: in a salt it's usually smaller, and in an alloy it also counts how the atoms share the space.", "Our own script averages the atoms' charges, and gives any maximum of the density on a bond between two like atoms of a non-metal or metalloid to those atoms.", "The values leave out spin–orbit coupling.", "The remaining notes are on the crystal's structure and ground state.", "The gap in r²SCAN+rVV10 is typically 20 to 30% too narrow, by our tests."], "caution": "The crystal's structure or ground state is in some doubt; see the notes after the results.", "values": {"mean_charges_e": {"Cs": 0.78, "Au": -0.15, "Th": 2.21, "Se": -0.87}, "charges_of_unlike_sites_e": {"Se1": -0.74, "Se2": -0.99}, "mean_basin_volumes_Å3": {"Cs": 37.1, "Au": 24.8, "Th": 21.3, "Se": 32.2}}, "structure": {"cell": {"a": 16.021, "b": 4.357, "c": 8.287, "beta": 108.5}, "sites": [["Cs", "4i", 0.1399, 0, 0.5835], ["Au", "4i", 0.344, 0, 1.0025], ["Th", "2a", 0, 0, 0], ["Se", "4i", 0.193, 0, 0.1729], ["Se", "4i", 0.5066, 0, 0.758]], "relaxed_in": "r²SCAN+rVV10", "starting_structure": "a calculated one from the Alexandria database"}, "ground_state": {"method": "r²SCAN+rVV10", "program": "our DFT code", "energy_above_hull_meV_per_atom": 59, "magnetic_order": "none"}, "notes_on_the_results": {"notes": ["The remaining notes are on the crystal's structure and ground state.", "The crystal's relaxation moved far from the starting structure."]}, "run_times": {"this_property": ["Our DFT code, r²SCAN+rVV10 single point with Bader charges (9 atoms, 144 k-points): 57 s on 4 vCPUs (Intel Xeon)."]}}